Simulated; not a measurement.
{"formula": "La3Ag2Au", "space_group": "P4/mmm", "property": "Mössbauer parameters", "of": {"nucleus": "197Au"}, "method": {"name": "r²SCAN", "program": "dft", "known_error": "Those of linear gold(I) were 11 to 38% too small, and those of square-planar gold(III) up to 1.9 mm/s off, most of all where the measured one is near zero."}, "notes": ["Spin–orbit coupling is left out, which can move the gradients at and beside Au. In our tests it moved some heavy elements' by next to nothing, and Bi's in Bi₂Se₃ by over half.", "The line was fitted to shifts from −1.47 to +2.45 mm/s, so one outside that range may be further off."], "structure": {"cell": {"a": 3.81, "c": 11.349}, "sites": [["La", "1a", 0, 0, 0], ["La", "2g", 0, 0, 0.3392], ["Ag", "2h", 0.5, 0.5, 0.166], ["Au", "1d", 0.5, 0.5, 0.5]], "relaxed_in": "r²SCAN", "starting_structure": "a calculated one from the Alexandria database"}, "values": {"sites": {"Au": {"isomer_shift_mm_per_s": null, "quadrupole_splitting_mm_per_s": -0.35, "Vzz_1e21_V_per_m2": -3.27, "asymmetry": 0, "Vzz_axis": "along c"}}}, "ground_state": {"method": "r²SCAN", "program": "dft", "energy_above_hull_meV_per_atom": 26, "magnetic_order": "none"}, "notes_on_the_results": {"notes": ["The parameters are for atoms at rest. Velocities are for the γ ray of 77.3 keV. The splitting has the sign of eQVzz, for the ground level's tabulated quadrupole moment Q of +547 mb (Stone, IAEA, INDC(NDS)-0833, 2021).", "At Au the isomer shift comes out as +6.61 mm/s.", "At Au, a coarser mesh of k-points changes the quadrupole splitting by 0.02 mm/s.", "By Löwdin's projections in the DFT code, Au's d orbitals hold 9.58 electrons, and dxy + dx²−y² − (dxz + dyz)/2 − dz² is 0.00, with z along the axis of Vzz. These counts move charge from anions to cations, so they compare only between sites with like neighbours, and to about 0.03 electron. A positive imbalance makes Vzz more positive, but uneven p orbitals, which aren't counted, often outweigh it.", "The isomer shift is against a source in Pt, from the density at the nucleus by a straight line that is fitted to the measured shifts of 12 sites. It misses those by nearly a fifth of their range, so the shift isn't given as a value."]}, "run_times": {"this_property": ["r²SCAN single point with electric field gradients (6 atoms, 2,250 k-points): 2.0 min on 4 vCPUs (Intel Xeon).", "r²SCAN single point with electric field gradients on a coarser k-mesh as a check (6 atoms, 1,152 k-points): 21 s on 4 vCPUs (Intel Xeon).", "r²SCAN single point (6 atoms, 486 k-points): 20 s on 4 vCPUs (Intel Xeon).", "Together these used 11 vCPU-minutes."]}}